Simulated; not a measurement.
{"formula": "ZnSiAsP", "space_group": "I2_12_12_1", "property": "effective masses", "method": {"name": "r²SCAN without spin–orbit coupling or phonons, as the bare bands' conductivity masses, averaged over each edge's carriers at 300 K", "program": "The DFT code and BoltzTraP2 26.3.1", "known_error": "In our tests against HSE06 with spin–orbit coupling, r²SCAN's mean masses were 8% off for the electrons of 12 semiconductors and 13% off for the holes of nine, which were mostly too light."}, "notes": ["A carrier's mass is the harmonic mean over directions.", "The distance to the next band is the least at one k-point, among the states within 0.1 eV of the edge.", "Coordinates of k are in the reciprocal axes of the conventional cell.", "The remaining notes are on the crystal's structure and ground state.", "The gap in r²SCAN is typically 20 to 30% too narrow, by our tests."], "structure": {"cell": {"a": 5.471, "b": 5.51, "c": 10.693}, "sites": [["Zn", "4c", 0, 0.25, 0.1175], ["Si", "4c", 0, 0.25, 0.6213], ["As", "4a", 0.2601, 0, 0.25], ["P", "4b", 0.25, 0.5197, 0]], "relaxed_in": "r²SCAN", "starting_structure": "a calculated one from the Materials Project"}, "values": {"electron_mass_mₑ": 0.41, "electron_masses_by_direction_mₑ": {"along c": 0.28, "along b": 0.37, "along a": 1.0}, "electron_density_of_states_mass_mₑ": 0.67, "effective_density_of_conduction_states_at_300_K_per_cm3": 1.4e+19, "conduction_bottom_at": "near k = (0.11, 0, 1)", "distance_to_the_next_conduction_band_eV": 0.29, "hole_mass_mₑ": 0.42, "hole_masses_by_direction_mₑ": {"along c": 0.39, "along a": 0.42, "along b": 0.47}, "hole_density_of_states_mass_mₑ": 0.56, "effective_density_of_valence_states_at_300_K_per_cm3": 1.1e+19, "valence_top_at": "Γ", "distance_to_the_next_valence_band_eV": 0.03}, "ground_state": {"method": "r²SCAN", "program": "dft", "energy_above_hull_meV_per_atom": 8, "magnetic_order": "none"}, "run_times": {"this_property": ["r²SCAN single point with band energies, 2 runs (8 atoms, 72 k-points): 8 s (bands at 1 k-point) and 24 s (bands at 65 k-points) on 4 vCPUs (Intel Xeon).", "r²SCAN single point with band energies, 5 runs (8 atoms, 72 k-points): from 6 s (bands at 257 k-points) to 10 s (bands at 258 k-points) on 16 vCPUs (AMD EPYC), summing to 42 s.", "BoltzTraP2, band interpolation and Boltzmann transport (8 atoms, 6 bands, 822 irreducible k-points): 27 s on 4 vCPUs (Intel Xeon).", "Together these used 15 vCPU-minutes."]}}